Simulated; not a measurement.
{"formula": "CuScZrS4", "space_group": "Imma", "property": "dielectric response", "method": {"name": "r²SCAN perturbation theory, at 0 K", "program": "dft", "known_error": "In our tests against measurements, in r²SCAN, electronic permittivities were typically 5% off (81 crystals)."}, "notes": ["The remaining notes are on the crystal's structure and ground state.", "r²SCAN puts Cu's and Ag's filled d levels too high, so such a compound's gap is typically 0.6 to 1.1 eV too narrow, and can close."], "caution": "Some of these results are doubtful; see the notes after them.", "structure": {"cell": {"a": 7.38, "b": 7.361, "c": 10.428}, "sites": [["Cu", "4e", 0, 0.25, 0.6207], ["Sc", "4a", 0, 0, 0], ["Zr", "4c", 0.25, 0.25, 0.25], ["S", "8h", 0, 0.0054, 0.2487], ["S", "8i", 0.2435, 0.25, 0.0048]], "relaxed_in": "r²SCAN", "starting_structure": "a calculated one from the Alexandria database"}, "values": {"static_permittivity": null, "electronic_permittivity": null, "ionic_permittivity": null, "refractive_index": null, "principal_refractive_indices": null, "birefringence": null, "reflectance_below_the_gap": null, "electronic_polarisability_Å3_per_formula_unit": null, "static_permittivity_tensor": null, "electronic_permittivity_tensor": null, "born_charges_e": null, "infrared_active_frequencies_cm-1": null, "permittivity_that_each_adds": null, "other_optical_frequencies_cm-1": null, "highest_polar_longitudinal_frequency_cm-1": null}, "ground_state": {"method": "r²SCAN", "program": "dft", "energy_above_hull_meV_per_atom": 0, "magnetic_order": "none"}, "notes_on_the_results": {"notes": ["The k-mesh may be coarse for the vibrations. It wasn't refined further, since a small error in their forces would change the static permittivity by under 4%.", "The numbers that follow are only as calculated, and are too unsure to count as results. In r²SCAN the gap is only 0.08 eV, under our limit of 0.1 eV, below which the response to a field may not be converged.", "Electronic permittivity ε∞, with the ions held: 11.51 along a, 14.22 along b and 13.45 along c, with a mean of 13.06. Well below the gap and above the vibrations, the mean gives a refractive index of 3.614, and the birefringence is 0.378. The least direct gap is only 0.08 eV in r²SCAN, whose gaps are usually too narrow, so the electronic permittivity and the figures that grow with it may be too large. In our tests r²SCAN's ε∞ was 7% above measurement in GaAs, but 29% in Cu₂O, whose band edge has d states.", "Born charges in e, as means over directions: Cu +0.89, Sc +3.74 (principal values +2.71, +3.41 and +5.10), Zr +5.91 (principal values +4.99, +5.82 and +6.90), S1 −2.72 (principal values −3.23, −2.80 and −2.14), S2 −2.54 (principal values −3.16, −2.26 and −2.21).", "Static permittivity, with the ions free and the cell held: 35.2 along a, 23.7 along b and 26.6 along c, with a mean of 28.5. Of the 15.5 that the ions add to the mean permittivity, 5.24 comes from the vibration at 153 cm⁻¹ (kinetic energy 57% S, 24% Zr and 19% Cu), 2.69 from that at 185 cm⁻¹ (47% Zr, 33% S and 13% Sc) and 2.11 from that at 222 cm⁻¹ (67% Sc and 30% S). The lowest vibration that adds 0.1 or more is at 77 cm⁻¹ (63% Zr, 21% S and 15% Sc), and adds 0.53. The polar vibrations' mean frequency, weighted by what each adds and taken over inverse squares, is 153 cm⁻¹.", "Optical vibrations at Γ, without the longitudinal shift, run from 77 to 371 cm⁻¹, and number 39. The lowest optical vibration's kinetic energy is 63% Zr, 21% S and 15% Sc, and the highest one's 69% S, 19% Sc and 12% Zr. With the field that a long polar wave brings, the highest frequency in any direction is 372 cm⁻¹, and that vibration's kinetic energy is 52% S and 38% Sc."]}, "run_times": {"this_property": ["r²SCAN DFPT Γ-point phonons, permittivity and Born charges with their ground state (14 atoms, 5×5×5 k-mesh, 10×10×10 k-mesh for the density and further k-points of its own for the field's response): 4.3 min on 16 vCPUs (Intel Xeon)."]}}